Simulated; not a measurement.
{"subject": "Diffusion of one Zr adatom at a close-packed step of Ni(100)", "series": ["Adatoms at a close-packed step of Ni(100), in which the adatom changes", "Zr adatoms at a close-packed step of metals' fcc (100) faces, in which the substrate's metal changes"], "substrate": "The cell has Ni₈₀ and one adatom, in 10.05 × 11.51 Å at 84°, and is 23.3 Å high. It was cut from the fcc crystal (a = 3.554 Å in RPBE), with close-packed rows along x, and its lowest 40 atoms are held. The slab is the vicinal (9 1 1) face, whose straight steps have no kinks and lie only four or five rows apart. In RPBE the slab's moments of over 0.3 μB are all parallel. The clean slab was relaxed in each semilocal method, also from one random shake, which found nothing lower by over 0.02 eV. No other reconstruction was tried, whatever the real face does.", "method": {"RPBE": "Plane-wave PAW in the DFT code, with a cutoff of 420 eV (the middle of a smooth one), 3 × 3 k-points centred on Γ, Gaussian smearing of 0.15 eV extrapolated to zero, and a dipole correction. Spin is collinear, with a free moment. Each site and saddle is converged to 0.03 eV/Å on DFT's own forces, and each saddle's DFT curvature along its path is negative or nearly zero, unless a doubt says otherwise. Forces had an SCF tolerance of 1e-6 eV an atom, which is looser than the default. Each energy had the default, and the program's search for lower electronic states. In a magnetic slab that search keeps the order of the slab's moments.", "r²SCAN+rVV10": "Converged in the same way at its own lattice constant (-2.5%), with a cutoff of 510 eV. RPBE's points didn't give its barriers, so it had a search of its own, from those paths.", "search": "The learned potential PET-OMat-S v1.0.0, corrected to this case's 39 RPBE points, proposed the structures. From 18 unlike places it found 4 sites and traced 6 paths between sites, and 1 exchange with one surface atom, of which DFT followed the lowest if it came within about 0.6 eV of the hops. Every energy here is DFT's, but which sites a saddle joins, and the stability of each point in other directions, rest on that corrected potential.", "left_out": "The energies have no zero-point or thermal part, and no spin–orbit coupling. The cell is neutral, and the surface has no defects but those named."}, "known_errors": ["Against 5 measured barriers along steps, r²SCAN+rVV10's median error is 35% (0.27 eV), and against 10 measured Ehrlich–Schwoebel barriers it is 0.15 eV (120% of their mean size), with 0.68 eV the worst. PBEsol's are 39% and 136%, and RPBE's 30% and 98%. Always guessing the median measured value would err by 18% and 0.05 eV (44%), so both miss our marks. It was noticed afterwards that one measured descent probably counts from a trap at the step's brink. Counted so, r²SCAN+rVV10's median error falls to 0.10 eV (85%), which still misses. Real steps have kinks, at which descent can be easier. On flat faces, mostly of metals, r²SCAN+rVV10's barriers have a median error of 26% against 87 measurements, which misses our mark of 20%.", "Against 26 measured adsorption energies of metal atoms, nearly all on metals, r²SCAN+rVV10's median error is 26% (0.53 eV; always guessing the measured median gives 15%), and it binds too strongly in 21. That misses our mark of 10%.", "A harder search from other starts, begun on another potential, was made for 7 random cases of this sort (1 slower one had not ended, and may do worse). It changed none of 27 barriers by over 0.03 eV, and 1 more had a value in only one of the searches. Rearranged structures are only met by chance, and it met one over 0.1 eV below the usual search's lowest in none of those cases.", "In 4 random cases at steps, one more layer with a finer k-mesh and more vacuum changed barriers by a mean of 0.02 eV (4% of their mean size) and at most 0.05 eV, and adsorption energies by a mean of 0.01 eV (1% or less of their mean size) and at most 0.01 eV. It changed one case's Ehrlich–Schwoebel barriers by more, from +0.09 to -0.06 eV by a hop, and from -0.07 to -0.16 by exchange. Wider terraces weren't tried. "], "meanings": "An adsorption energy is from the clean slab and the free atom, and is negative where the atom binds. The terrace's hop runs along the step, between the first and second rows behind the edge's own. A barrier for descending counts from the lowest site at the brink, or from the terrace's if the brink has none. An Ehrlich–Schwoebel barrier is the descent's saddle less that of the terrace's hop. In an exchange the adatom takes the place of an atom of the edge, and pushes it out to the step's foot. Exchange on the terrace and along the foot isn't covered, though on some (100) faces it is the terrace's easier move.", "doubts": ["Some of these results are doubtful; see the notes after them."], "energies_eV": {"barrier for hopping on the terrace": {"RPBE": 0.591, "r²SCAN+rVV10": 0.479}, "barrier for hopping along the step's foot": {"RPBE": 0.297, "r²SCAN+rVV10": 0.284}, "barrier for descending by a hop": {"RPBE": 1.272, "r²SCAN+rVV10": 1.305}, "Ehrlich–Schwoebel barrier, by a hop": {"RPBE": 0.874, "r²SCAN+rVV10": 1.145}, "barrier for descending by exchange": {"RPBE": 0.467, "r²SCAN+rVV10": 0.553}, "Ehrlich–Schwoebel barrier, by exchange": {"RPBE": 0.069, "r²SCAN+rVV10": 0.393}, "energy at the step's foot, from the terrace": {"RPBE": -0.589, "r²SCAN+rVV10": -0.572}, "adsorption energy at the step's foot": {"RPBE": -6.805, "r²SCAN+rVV10": -7.131}, "adsorption energy in the rearranged structure": {"RPBE": -6.874}}, "rates_per_second": {"about": "At 25, 100, 250 and 400 °C, for crossing one copy of that saddle from the site that its barrier counts from, by transition-state theory with no tunnelling or recrossing. Every method takes RPBE's prefactors, which treat the adatom alone, on a held slab, as a quantum harmonic oscillator. The prefactors haven't been checked against measurements, and an error of 0.1 eV in a barrier changes a rate 49-fold at 25 °C and 5.6-fold at 400 °C.", "hopping on the terrace": {"prefactor": "2.1e12, 2.1e12, 2.1e12, 2.1e12 (from vibrations of 2.9, 2.9 and 5.7 THz at the site, and 3.9 and 6.1 THz across the saddle)", "RPBE": "2.1e2, 2.2e4, 4.2e6, 7.9e7", "r²SCAN+rVV10": "1.7e4, 7.1e5, 5.1e7, 5.4e8"}, "hopping along the step's foot": {"prefactor": "2.3e12, 2.3e12, 2.3e12, 2.3e12 (from vibrations of 2.3, 3.1 and 5.4 THz at the site, and 3.0 and 5.7 THz across the saddle)", "RPBE": "2.2e7, 2.2e8, 3.1e9, 1.4e10", "r²SCAN+rVV10": "3.6e7, 3.3e8, 4.2e9, 1.7e10"}, "descending by a hop": {"prefactor": "1.9e12, 1.9e12, 1.9e12, 1.9e12 (from vibrations of 2.8, 2.9 and 5.7 THz at the site, and 4.1 and 6.0 THz across the saddle)", "RPBE": "5.9e-10, 1.2e-5, 1.0e0, 5.6e2", "r²SCAN+rVV10": "1.6e-10, 4.4e-6, 5.0e-1, 3.2e2"}, "descending by exchange": {"prefactor": "2.1e12, 2.1e12, 2.1e12, 2.1e12 (assumed to be that for hopping on the terrace, so these rates may be tenfold off or more)", "RPBE": "2.7e4, 1.0e6, 6.6e7, 6.7e8", "r²SCAN+rVV10": "9.4e2, 7.1e4, 9.9e6, 1.5e8"}}, "sites_and_saddles_in_RPBE": {"terrace site": {"nearest_neighbours_A": "1 Ni at 2.42, 3 Ni at 2.43", "distance_beyond_the_edge's_row_A": -3.71, "height_over_the_edge's_row_A": 1.72, "most_displaced_atom_of_the_slab": "Ni, by 0.06 Å", "adatom's_Bader_charge_e": 1.14, "adatom's_Hirshfeld_moment_muB_along_the_top_layer's": -0.3, "change_in_the_work_function_eV": -0.89, "atoms_around_the_adatom_A": "Zr 0.00 0.00 0.00; Ni -1.28 1.50 -1.41; Ni 1.28 1.50 -1.41; Ni -1.28 -1.02 -1.79; Ni 1.28 -1.02 -1.79; Ni 0.00 0.50 -3.33"}, "saddle on the terrace": {"energy_over_the_terrace_site_eV": 0.591, "nearest_neighbours_A": "2 Ni at 2.24", "distance_beyond_the_edge's_row_A": -3.71, "height_over_the_edge's_row_A": 1.71, "most_displaced_atom_of_the_slab": "Ni, by 0.19 Å", "adatom's_Bader_charge_e": 1.15, "adatom's_Hirshfeld_moment_muB_along_the_top_layer's": -0.35, "change_in_the_work_function_eV": -0.85, "adatom's_rough_share_of_the_motion_along_the_path": 0.95, "atoms_around_the_adatom_A": "Zr 0.00 0.00 0.00; Ni 0.00 -1.14 -1.93; Ni 0.00 1.67 -1.50; Ni 2.46 1.45 -1.39; Ni -2.45 -0.98 -1.75; Ni -2.45 1.46 -1.39; Ni 2.46 -0.99 -1.76; Ni -1.26 0.51 -3.33; Ni 1.27 0.50 -3.33; Ni 0.00 -3.51 -2.23; Ni 0.00 4.01 -1.13"}, "site at the brink": {"energy_over_the_terrace_site_eV": 0.193, "nearest_neighbours_A": "2 Ni at 2.41, 1 Ni at 2.45, 1 Ni at 2.46", "distance_beyond_the_edge's_row_A": -1.26, "height_over_the_edge's_row_A": 1.71, "most_displaced_atom_of_the_slab": "Ni, by 0.06 Å", "adatom's_Bader_charge_e": 1.11, "adatom's_Hirshfeld_moment_muB_along_the_top_layer's": -0.32, "change_in_the_work_function_eV": -0.93, "atoms_around_the_adatom_A": "Zr 0.00 0.00 0.00; Ni 1.28 -0.97 -1.79; Ni -1.29 -0.97 -1.79; Ni 1.26 1.52 -1.46; Ni -1.27 1.52 -1.46; Ni 0.00 0.55 -3.33; Ni 0.00 -1.93 -3.72"}, "saddle of the descent by a hop": {"energy_over_the_terrace_site_eV": 1.465, "nearest_neighbours_A": "2 Ni at 2.20", "distance_beyond_the_edge's_row_A": 0.59, "height_over_the_edge's_row_A": 1.56, "most_displaced_atom_of_the_slab": "Ni, by 0.16 Å", "adatom's_Bader_charge_e": 1.05, "adatom's_Hirshfeld_moment_muB_along_the_top_layer's": -0.32, "change_in_the_work_function_eV": -1.03, "adatom's_rough_share_of_the_motion_along_the_path": 0.9, "atoms_around_the_adatom_A": "Zr 0.00 0.00 0.00; Ni -1.41 -0.35 -1.66; Ni 1.41 -0.35 -1.66; Ni 0.00 1.26 -2.92; Ni -1.25 -2.77 -1.93; Ni 1.25 -2.77 -1.93; Ni 0.00 -1.29 -3.48; Ni -3.80 -0.33 -1.63; Ni 3.80 -0.33 -1.63; Ni -2.54 1.26 -3.03; Ni 2.55 1.26 -3.03"}, "saddle of the descent by exchange": {"energy_over_the_terrace_site_eV": 0.66, "nearest_neighbours_A": "2 Ni at 2.28, 1 Ni at 2.57, 1 Ni at 2.71", "distance_beyond_the_edge's_row_A": -1.0, "height_over_the_edge's_row_A": 1.38, "most_displaced_atom_of_the_slab": "Ni, by 0.88 Å", "adatom's_Bader_charge_e": 1.2, "adatom's_Hirshfeld_moment_muB_along_the_top_layer's": -0.26, "change_in_the_work_function_eV": -0.75, "adatom's_rough_share_of_the_motion_along_the_path": 0.34, "atoms_around_the_adatom_A": "Zr 0.00 0.00 0.00; Ni -0.62 -1.51 -1.59; Ni -0.58 2.02 -0.89; Ni 1.93 1.27 -1.14; Ni 1.91 -1.23 -1.48; Ni 0.65 0.26 -2.97; Ni -2.98 1.25 -1.14; Ni -1.78 0.27 -2.97; Ni -3.07 -1.22 -1.51; Ni 0.73 2.79 -2.70; Ni 0.71 -2.25 -3.45"}, "site at the step's foot": {"energy_over_the_terrace_site_eV": -0.589, "nearest_neighbours_A": "1 Ni at 2.48, 1 Ni at 2.49, 1 Ni at 2.52, 1 Ni at 2.53, 1 Ni at 2.55", "distance_beyond_the_edge's_row_A": 2.55, "height_over_the_edge's_row_A": 0.11, "most_displaced_atom_of_the_slab": "Ni, by 0.05 Å", "adatom's_Bader_charge_e": 1.25, "adatom's_Hirshfeld_moment_muB_along_the_top_layer's": -0.3, "change_in_the_work_function_eV": -0.57, "atoms_around_the_adatom_A": "Zr 0.00 0.00 0.00; Ni -1.27 -0.94 -1.90; Ni 1.31 -0.94 -1.90; Ni -1.25 1.55 -1.55; Ni 1.28 1.54 -1.55; Ni 0.02 -2.51 -0.46; Ni 0.02 0.55 -3.47; Ni -2.48 -2.49 -0.47; Ni 2.52 -2.49 -0.47"}, "saddle along the step's foot": {"energy_over_the_terrace_site_eV": -0.292, "nearest_neighbours_A": "1 Ni at 2.32, 1 Ni at 2.44, 2 Ni at 2.59", "distance_beyond_the_edge's_row_A": 2.31, "height_over_the_edge's_row_A": 0.24, "most_displaced_atom_of_the_slab": "Ni, by 0.23 Å", "adatom's_Bader_charge_e": 1.25, "adatom's_Hirshfeld_moment_muB_along_the_top_layer's": -0.31, "change_in_the_work_function_eV": -0.54, "adatom's_rough_share_of_the_motion_along_the_path": 0.93, "atoms_around_the_adatom_A": "Zr 0.00 0.00 0.00; Ni 0.00 -0.73 -2.20; Ni 0.00 1.78 -1.67; Ni 1.25 -2.20 -0.54; Ni -1.25 -2.20 -0.54; Ni 2.49 -0.64 -1.93; Ni -2.49 -0.64 -1.93; Ni 2.48 1.80 -1.65; Ni -2.48 1.80 -1.65; Ni 1.28 0.82 -3.60; Ni -1.28 0.82 -3.60; Ni 0.00 -3.21 -2.45"}, "rearranged structure": {"energy_over_the_terrace_site_eV": -0.659, "nearest_neighbours_A": "1 Ni at 2.56, 1 Ni at 2.57, 1 Ni at 2.61, 1 Ni at 2.64, 1 Ni at 2.65, 1 Ni at 2.66, 1 Ni at 2.68", "distance_beyond_the_edge's_row_A": 0.03, "height_over_the_edge's_row_A": 0.34, "most_displaced_atom_of_the_slab": "Ni, by 2.42 Å, with its neighbours 1 Ni at 2.36, 2 Ni at 2.48, 2 Ni at 2.49, 1 Ni at 2.51, 1 Ni at 2.53, 2 Ni at 2.56, 1 Ni at 2.59, 1 Zr at 2.64 Å", "adatom's_Bader_charge_e": 1.35, "adatom's_Hirshfeld_moment_muB_along_the_top_layer's": -0.32, "change_in_the_work_function_eV": -0.39, "atoms_around_the_adatom_A": "Zr 0.00 0.00 0.00; Ni -0.02 -2.47 -0.67; Ni 2.55 0.07 -0.32; Ni -2.58 0.05 -0.34; Ni 1.20 1.58 -1.75; Ni 1.22 -0.91 -2.17; Ni -1.27 -0.90 -2.16; Ni -1.28 1.60 -1.73; Ni 2.47 -2.38 -0.65; Ni 2.49 2.49 0.01; Ni -2.51 -2.39 -0.66; Ni -0.02 0.62 -3.72"}}, "clean_surface": {"work_function_eV": {"RPBE": 4.63, "r²SCAN+rVV10": 4.88}, "largest_Hirshfeld_moment_of_an_atom_muB": {"RPBE": 0.78, "r²SCAN+rVV10": 0.92}}, "free_atom": {"moment_muB": {"RPBE": 2.0, "r²SCAN+rVV10": 4.0}, "note": "Each is that method's lowest state, while the real atom has 2 unpaired electrons (by ASE's table)."}, "notes_on_the_results": {"doubts": ["The search met a structure in which the atom has gone beneath the surface, or displaced or reacted with its atoms, and which is 0.07 eV lower in RPBE and 0.04 eV lower in r²SCAN+rVV10. So any barriers are those of a metastable adatom, and the barrier to that structure, which wasn't calculated, may be lower."]}, "run_times": ["r²SCAN+rVV10 relaxation of a bulk metal in the DFT code (1 atoms): 9 s on 8 vCPUs (AMD EPYC).", "r²SCAN+rVV10 relaxation of a clean slab (80 atoms): 1,338 s on 16 vCPUs (Intel Xeon).", "RPBE relaxation of a bulk metal in the DFT code (1 atoms): 8 s on 8 vCPUs (AMD EPYC).", "RPBE relaxation of a clean slab, 2 runs (80 atoms): 109 to 387 s each on 16 vCPUs (Intel Xeon 6975P-C).", "search for sites and paths on the learned potential PET-OMat-S v1.0.0 (81 atoms): 169 s on 8 vCPUs (AMD EPYC).", "RPBE single points that steer the search in the DFT code, 5 runs (81 atoms): 14 to 26 s each on one H100.", "search for sites and paths on the learned potential PET-OMat-S v1.0.0, corrected to the DFT points so far, 5 runs (81 atoms): 108 to 578 s each on 8 vCPUs (AMD EPYC, Intel Xeon).", "RPBE points that settle a minimum, and its search for lower states, in the DFT code, 4 runs (81 atoms): 34 to 57 s each on one H100.", "RPBE points that settle a saddle, and its search for lower states, in the DFT code, 4 runs (81 atoms): 42 to 58 s each on one H100.", "RPBE single point of a clean slab, with the search for lower states, in the DFT code (80 atoms): 491 s on 16 vCPUs (AMD EPYC 9755).", "RPBE states of a free atom in the DFT code (1 atoms): 22 s on 8 vCPUs (AMD EPYC).", "RPBE single points for the adatom's vibrations in the DFT code, 6 runs (81 atoms): 28 to 53 s each on one H100.", "r²SCAN+rVV10 single point of a clean slab, with the search for lower states, in the DFT code (80 atoms): 1,713 s on 16 vCPUs (Intel Xeon).", "r²SCAN+rVV10 states of a free atom in the DFT code (1 atoms): 112 s on 8 vCPUs (AMD EPYC).", "r²SCAN+rVV10 points that settle a minimum, and its search for lower states, in the DFT code, 4 runs (81 atoms): 63 to 86 s each on one H100.", "r²SCAN+rVV10 points that settle a saddle, and its search for lower states, in the DFT code, 5 runs (81 atoms): 63 to 136 s each on one H100.", "r²SCAN+rVV10 single points that steer the search in the DFT code (81 atoms): 31 s on one H100."]}